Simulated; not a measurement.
{"formula": "AgCuIn2S4", "space_group": "I-42m", "property": "point defect", "of": {"defect": "S vacancy"}, "method": {"name": "DD-RSH-CAM supercell at one k-point, with the atoms held where r²SCAN left them after a search in PBEsol, and corrected for its size", "program": "VASP 6.6.1, with our DFT code for the band gap and the permittivities, and pydefect 0.10.1 for the correction", "known_error": "Seven anion vacancies' levels were 0.2 eV from measured ones on average."}, "notes": ["Those differ slightly, which adds to the error of any difference between the runs, and can by itself fail a check.", "Charges from +2 to −2 were calculated, in a supercell of 48 atoms whose images lie 10.6 Å apart. There, at one mean-value k-point, away from Γ, VASP relaxed 13 defect structures with PBEsol, and then, with r²SCAN, the best at each charge that the defect held. A relaxation stops, often at its first step in the second functional, once it is predicted to gain under 4 meV more in the first or 8 meV in the second, and that gain is counted. One that runs out of steps may have up to 50 meV left. The size correction (after Kumagai and Oba) uses a static permittivity of 9.9 to 11.2 by axis, from our DFT code's perturbation theory with r²SCAN. That functional gives this crystal a direct gap of only 0.31 eV, so the permittivity is a rough one, from a coarse k-mesh that avoids the points of high symmetry.", "The remaining notes are on the crystal's structure and ground state.", "r²SCAN puts Cu's and Ag's filled d levels too high, so such a compound's gap is typically 0.6 to 1.1 eV too narrow, and can close."], "caution": "Some of these results are doubtful; see the notes after them.", "structure": {"cell": {"a": 5.681, "c": 11.296}, "sites": [["Ag", "2a", 0, 0, 0], ["Cu", "2b", 0, 0, 0.5], ["In", "4d", 0, 0.5, 0.25], ["S", "8i", 0.2316, 0.2316, 0.3803]], "relaxed_in": "r²SCAN", "starting_structure": "a calculated one from the Alexandria database"}, "values": {"host_band_gap_eV": 1.5, "stable_charges": null, "transition_levels": [{"charges": "+2/0", "above_valence_band_eV": null, "below_conduction_band_eV": null}]}, "ground_state": {"method": "r²SCAN", "program": "our DFT code", "energy_above_hull_meV_per_atom": 6, "magnetic_order": "none"}, "notes_on_the_results": {"notes": ["VASP then ran DD-RSH-CAM on four of the defect's structures and on the perfect cell, with the atoms held. Those are the states that were stable in r²SCAN or might become so, and the hybrid hasn't tested any other charge. The valence-band top is the perfect cell's highest level, moved by r²SCAN's step from its k-point to the true top, and the gap of 1.5 eV is DD-RSH-CAM's by our DFT code. DD-RSH-CAM's share of exact exchange falls from 100% at short range to 12% at long range, which is the inverse of the crystal's electronic permittivity, and is half way between at 0.4 Å. In our tests DD-RSH-CAM gives Cu₂O its measured gap, but makes those of CuCl, CuBr and CuI 0.5 to 0.8 eV too wide.", "As the Fermi level rises through the gap, the defect's charge seems to go from +2 to 0. (+2/0) isn't settled: at a charge of +1, not every starting structure settled in the search for a distortion that traps its electron. Whatever that state's energy, the charges +2 and 0 cross 0.47 eV above the valence-band top and 1.03 eV below the conduction-band bottom. The charge of 0 may not be stable at all, since the state at a charge of +1 may lie lower. No negative state was found to be stable in the gap (though the crossing (0/−1) lies only 0.33 eV inside the conduction band).", "Counting from the valence-band top, the study from r²SCAN's energies, in HSE06's gap of 1.1 eV, has (+2/0) unsettled at 0.11 eV.", "At a charge of +2, its nearest Cu (at first 2.30 Å away) moves about 0.65 Å outwards, its 2 nearest In (at first 2.49 Å away) move about 0.8 Å outwards, and its nearest Ag (at first 2.55 Å away) moves about 0.55 Å outwards. At a charge of 0, its nearest Cu (at first 2.30 Å away) moves about 0.55 Å outwards, its 2 nearest In (at first 2.49 Å away) move about 0.4 Å inwards, and its nearest Ag (at first 2.55 Å away) moves about 0.85 Å inwards.", "Not every starting structure settled in the search for a distortion that traps an electron at a charge of +2, so a lower state at a charge of +1 may have been missed.", "These further numbers aren't settled. By DD-RSH-CAM's own states, at +2, +1, 0 and −1, (+2/+1) lies 0.26 eV inside the conduction band. The energy of so spread an electron depends on the cell. At its one k-point, the perfect crystal's lowest empty level lies 1.02 eV above the conduction-band bottom, and the electron gains up to 0.21 eV by exchange with itself."]}, "run_times": {"this_property": ["Our DFT code, r²SCAN DFPT permittivity and Born charges with their ground state (8 atoms, 200 k-points, 10×10×10 k-mesh for the density and further k-points of its own for the field's response): 76 s on 16 vCPUs (AMD EPYC).", "Our DFT code, RPA@r²SCAN dielectric matrix at one q-point with its ground state (8 atoms, 4 k-points, 760 empty bands, 150 eV screening cutoff): 14 s on 16 vCPUs (AMD EPYC).", "Our DFT code, DD-RSH-CAM single point (8 atoms, 75 k-points): 53 s on 16 vCPUs (AMD EPYC).", "Our DFT code, r²SCAN single point (8 atoms, 75 k-points): 7 s on 4 vCPUs (AMD EPYC).", "Our DFT code, HSE06 single point (8 atoms, 75 k-points): 29 s on 16 vCPUs (AMD EPYC).", "Our DFT code, r²SCAN single point with band energies (8 atoms, 5×5×5 k-mesh, bands at 4 k-points): 8 s on 4 vCPUs (AMD EPYC).", "Our DFT code, r²SCAN DFPT permittivity and Born charges with their ground state (8 atoms, 75 k-points): 9.4 min on 4 vCPUs (AMD EPYC).", "Our DFT code, r²SCAN DFPT Γ-point phonons with their ground state (8 atoms, 75 k-points): 7.6 min on 16 vCPUs (AMD EPYC).", "pydefect, finite-size charge corrections, 24 runs: 2 to 4 s each on 4 vCPUs, summing to 59 s.", "Its runs, timed or not, include those on the perfect crystal, and the semilocal search for the defect's structures."]}}